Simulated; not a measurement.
{"formula": "Cu2GaAlTe4", "space_group": "I-42m", "property": "refractive index and optical absorption", "method": {"name": "r²SCAN+rVV10 by independent particles, moved to HSE06's gap, without excitons, local fields, phonons or spin–orbit coupling", "program": "dft", "known_error": "In our tests on 54 crystals with direct gaps over 1.2 eV, it missed the refractive index measured below the gap by 3% on average, while Abbe numbers were about a quarter too high, and absorption near the edge was often only half the measured."}, "notes": ["If p, d or f levels of Te form a band edge, spin–orbit coupling mixes them, which can shrink the spread between polarisations.", "The onsets share the error of HSE06's gap. In our tests on 80 compounds of Cu or Ag, HSE06 missed the measured gap by 0.35 eV on average, and was usually too narrow.", "The remaining notes are on the crystal's structure and ground state.", "r²SCAN+rVV10 puts Cu's and Ag's filled d levels too high, so such a compound's gap is typically 0.6 to 1.1 eV too narrow, and can close.", "With spin–orbit coupling a gap in r²SCAN+rVV10 is usually too narrow, so it needn't be nearer the real one than the gap without."], "caution": "Some of these results are doubtful; see the notes after them.", "values": {"refractive_index_at_long_wavelengths": 3.04, "electronic_permittivity": 9.23, "refractive_index_at_589_nm": 3.54, "refractive_index_at_589_nm_by_polarisation": {"across c": 3.5, "along c": 3.62}, "birefringence_at_long_wavelengths": 0.103, "birefringence_at_589_nm": 0.122, "abbe_number": null, "onset_of_direct_absorption_at_1_per_μm_eV": 1.25, "onset_above_band_gap_eV": 0.17, "onset_of_direct_absorption_at_10_per_μm_eV": 2.03, "direct_absorption_at_589_nm_per_μm": 13, "efficiency_of_an_ideal_solar_cell_0.5_μm_thick_by_direct_absorption_percent": 27.1}, "structure": {"cell": {"a": 5.981, "c": 12.055}, "sites": [["Cu", "4d", 0, 0.5, 0.25], ["Ga", "2a", 0, 0, 0], ["Al", "2b", 0, 0, 0.5], ["Te", "8i", 0.2496, 0.2496, 0.3683]], "relaxed_in": "r²SCAN+rVV10", "starting_structure": "a calculated one from the Alexandria database"}, "ground_state": {"method": "r²SCAN+rVV10", "program": "dft", "energy_above_hull_meV_per_atom": 9, "magnetic_order": "none"}, "notes_on_the_results": {"notes": ["Every transition is moved up by 0.54 eV, which makes the least direct gap 1.17 eV, as in HSE06. The band gap in HSE06 is 1.07 eV, and without phonons nothing is absorbed between the two.", "The transition across r²SCAN+rVV10's least direct gap, at Γ, is allowed: its Kane energy 2|p|²/m is 2.69 eV, as a mean over polarisations (4.0 across c and 0.00 along c). That is summed over the 2 transitions within about 0.03 eV of the lowest. Another strong transition lies only 0.13 eV higher, and isn't counted.", "Some polarisation reaches 1 per μm at 1.20 eV, and at 1.32 eV all of them do, a spread of 0.11 eV. By axis, it is first reached at 1.20 eV across c and 1.32 eV along c.", "Up to 8 eV, the mean ε₂, smoothed, has peaks of 4.6 at 2.4 eV and 16 at 4.7 eV.", "Light of 589 nm lies above the direct gap, so the index there is the real part of a complex one, which we haven't tested and which can change fast with the wavelength. The mean index doesn't rise from 656 nm to 486, where it is 3.47 and 3.13, so it has no Abbe number.", "Sunlight (AM1.5G) offers 44.7 mA/cm² above the band gap of 1.07 eV, of which a film 500 nm thick on a mirror, with no reflection at its front, absorbs 37.9 by direct transitions. With only the radiative loss of a perfect absorber with that gap, a film's efficiency would be 27.1%.", "Spin–orbit coupling, which is left out, narrows the least direct gap by 0.23 eV, and may move the onsets by as much."]}, "run_times": {"this_property": ["HSE06 single point with band energies (8 atoms, 75 k-points, bands at 2 k-points): 35 s on 16 vCPUs (AMD EPYC).", "r²SCAN+rVV10 single point with independent-particle optics, 2 runs (8 atoms, 147 k-points): 36 s (1 k-point for the optics, 13 empty bands) and 2.1 min (40 empty bands) on 4 vCPUs (AMD EPYC).", "Together these used 20 vCPU-minutes."]}}